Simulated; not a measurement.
{"formula": "Ba2(NO3)(OH)3", "space_group": "P-62m", "property": "elastic stiffness", "method": {"name": "r²SCAN, from the stresses under strains of about 1% with the atoms relaxed, at 0 K", "program": "dft", "known_error": "In our tests of r²SCAN on semiconductors and insulators without moments, the bulk modulus was typically 6% from the measured one (167 crystals), and the shear modulus 4%, mostly too high (57)."}, "notes": ["The constants are the independent ones, in Voigt's notation, with x along a and y in the plane of a and b.", "The first three moduli are a polycrystal's, as Hill's means of Reuss's and Voigt's bounds, and they give the sound speeds and the Debye temperature. The hydrostatic bulk modulus is a single crystal's, in the limit of zero pressure. The minimum conductivity is Cahill's estimate of what vibrations alone would carry in the same solid fully disordered, at high temperature, and isn't the crystal's.", "An elastically stable crystal can still have unstable vibrations.", "The remaining notes are on the crystal's structure and ground state.", "The gap in r²SCAN is typically 20 to 30% too narrow, by our tests."], "structure": {"cell": {"a": 6.94, "c": 3.809}, "sites": [["Ba", "2c", "1/3", "2/3", 0], ["N", "1a", 0, 0, 0], ["H", "3g", 0.3092, 0, 0.5], ["O", "3f", 0.8194, 0, 0], ["O", "3g", 0.4484, 0, 0.5]], "relaxed_in": "r²SCAN", "starting_structure": "a measured one from the Crystallography Open Database"}, "values": {"bulk_modulus_GPa": 49.2, "shear_modulus_GPa": 15.8, "young_modulus_GPa": 42.7, "poisson_ratio": 0.36, "elastically_stable": true, "elastic_constants_GPa": {"C11": 76.4, "C12": 42.7, "C13": 28.4, "C33": 91.5, "C44": 10.2}, "density_g_per_cm3": 4.05, "hydrostatic_bulk_modulus_GPa": 49.2, "bulk_modulus_bounds_GPa": [49.2, 49.2], "shear_modulus_bounds_GPa": [14.4, 17.1], "universal_anisotropy_index": 0.92, "bulk_over_shear_modulus": 3.12, "young_moduli_along_x_y_z_GPa": [50.6, 50.6, 78.0], "linear_compressibilities_along_x_y_z_per_TPa": [6.8, 6.8, 6.71], "longitudinal_sound_speed_km_per_s": 4.16, "transverse_sound_speed_km_per_s": 1.97, "mean_sound_speed_km_per_s": 2.22, "debye_temperature_K": 279, "minimum_lattice_thermal_conductivity_W_per_m_K": 0.81}, "ground_state": {"method": "r²SCAN", "program": "dft", "energy_above_hull_meV_per_atom": 0, "magnetic_order": "none"}, "run_times": {"this_property": ["r²SCAN relaxation in a fixed cell for the elastic constants, 3 runs (12 atoms, 200 k-points): from 13 s (2 steps) to 30 s (4 steps) on 4 vCPUs (AMD EPYC), summing to 70 s.", "r²SCAN relaxation in a fixed cell for the elastic constants, 2 runs (12 atoms, 200 k-points, 8 steps): 25 to 27 s each on 16 vCPUs (AMD EPYC).", "Together these used 19 vCPU-minutes."]}}